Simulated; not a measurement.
{"formula": "Sr2TiPd3Sb4", "space_group": "P-4m2", "property": "plasma frequency and Fermi velocity", "method": {"name": "r²SCAN", "program": "The DFT code and BoltzTraP2 26.3.1", "known_error": "In our tests on 28 metals, its plasma frequencies missed the measured ones by 13% in the median and were mostly too high, most of all in the magnets Fe and FeSn, at 1.7 and 2.6 times the measured."}, "notes": ["BoltzTraP2 interpolated the bands from 11115 irreducible k-points. The sums over the Fermi surface are at 300 K, without spin–orbit coupling. The plasma frequency is Drude's, unscreened. All electrons are taken to have one mean free path λ, which isn't calculated. Correlations that make electrons heavier are left out.", "These are the figures of the magnetic order that is given, and can change much with that order.", "The remaining notes are on the crystal's structure and ground state.", "r²SCAN can give a metal moments that are too large, or that the real one lacks, and can choose the wrong order."], "caution": "The crystal's structure or ground state is in some doubt; see the notes after the results.", "values": {"plasma_frequency_eV": 3.08, "rms_fermi_velocity_1e5_m_per_s": 5.18, "resistivity_times_mean_free_path_1e-16_ohm_m2": 31.4, "lowest_plasma_frequency_eV": 0.26, "highest_plasma_frequency_eV": 3.76, "resistivity_times_mean_free_path_along_best_axis_1e-16_ohm_m2": 21.0, "resistivity_times_mean_free_path_along_worst_axis_1e-16_ohm_m2": null}, "structure": {"cell": {"a": 4.567, "c": 11.431}, "sites": [["Sr", "2g", 0, 0.5, 0.2577], ["Ti", "1a", 0, 0, 0], ["Pd", "1b", 0.5, 0.5, 0], ["Pd", "2g", 0, 0.5, 0.6304], ["Sb", "1c", 0.5, 0.5, 0.5], ["Sb", "1d", 0, 0, 0.5], ["Sb", "2g", 0, 0.5, 0.8663]], "relaxed_in": "r²SCAN", "starting_structure": "a calculated one from the Alexandria database"}, "ground_state": {"method": "r²SCAN", "program": "dft", "energy_above_hull_meV_per_atom": 27, "magnetic_order": "antiferromagnetic", "kind_of_order_is_decided_in_this_method": false}, "notes_on_the_results": {"notes": ["The plasma frequency is 3.76 eV in the ab plane and 0.26 along c, with a root mean square of 3.08. On their own k-mesh, these sums have 0.32 states per eV and atom at the Fermi level.", "The resistivity times λ is 21.0 × 10⁻¹⁶ Ω m² in the ab plane and 3300 along c, with a harmonic mean of 31.4. A product of over 999 isn't given as a value, since it is only rough, and the k-mesh's noise can make it far too low.", "The remaining notes are on the crystal's structure and ground state.", "The magnetic order is undecided, since the lowest states are too close to rank with confidence."]}, "run_times": {"this_property": ["r²SCAN single point with band energies, 64 runs (20 atoms, 256 k-points, spin-polarised): from 68 s (bands at 57 k-points) to 9.1 min (bands at 383 k-points) on 16 vCPUs (AMD EPYC), summing to 6.3 h.", "BoltzTraP2, band interpolation and Boltzmann transport, 6 runs (20 atoms, 24 bands): from 5 s (30 irreducible k-points) to 36 s (1,995 irreducible k-points) on 4 vCPUs, summing to 77 s.", "BoltzTraP2, band interpolation and Boltzmann transport, 2 runs (20 atoms, 24 bands): 3.1 min (5,400 irreducible k-points) and 14 min (11,115 irreducible k-points) on 32 vCPUs (AMD EPYC).", "Together these used 109 vCPU-hours."]}}